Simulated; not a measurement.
{"material": "amorphous Al₀.₈Lu₀.₂O₁.₅ on GaN", "family": "amorphous insulators on GaN and silicon carbide", "design": {"channel": "GaN", "host": "Al", "guest": "Lu", "share": 0.2, "nitrogen": 0}, "what": "one cell of amorphous Al₀.₈Lu₀.₂O₁.₅", "formula": "Al37Lu9O69", "method": "Quenched from the melt with the learned potential PET-MAD, which also gave the vibrations, and relaxed with its cell in r²SCAN (our DFT code). The gap with vibrations is from one snapshot, so its difference from the gap at rest is noisy. A gap is at Γ. It passes over one filled level for every 20 anions, and up to as many empty ones that are spread over fewer than ten atoms. Our DFT code is version 0.2.0, and VASP is version 6.6.1, in our patched build r10. PET-MAD gives forces in two ways, as the gradient of its energy and by a quicker direct prediction, which needn't agree with it. This cell was quenched with the gradient, and the glasses in the method's own check against measurements with the direct forces. The optical permittivity is from r²SCAN in VASP.", "check_against_measurements": {"summary": "Barriers for holes were compared with 18 photoemission values from three groups, mostly of simple oxides on GaN. A change of insulator within one group's values was 0.63 eV off, against 1.03 eV for predicting no change, but among the metal oxides alone it was hardly better than predicting no change. Barriers for electrons failed the same check (1.6 eV off, no better than no change), and oxynitrides, the interface's own dipole and the other properties are unchecked.", "properties": {"barrier for holes": {"bar": "missed, with an error in a change of 0.63 eV, where 0.5 was allowed and predicting no change gives 1.03", "least_change_taken_as_resolved": "0.65 eV"}}, "failed": {"barrier for electrons": "an error in a change of 1.63 eV, against a bar of 0.50 and 1.60 for predicting no change"}}, "known_limit": "Against 12 measured cases on GaN and SiC, ten of this method's conduction edges were within about 0.8 eV, as often high as low. MgO's was about 3 eV too low, and that of an oxide of Al and Ti 1.5 eV too high. So a change in the barrier for electrons between insulators was no better than predicting none.", "caveats": ["By our own rule, a cell is partly crystallised if its cations' strongest Bragg peak is over half a perfect crystal's. Glassy ones have 0.15 to 0.4 of it, and some lie between.", "The hybrid's gaps of these glasses can miss those of real films by about 2 eV either way. Silica's is 9.9 eV against a measured 8.9 (Afanas'ev and Stesmans, 2000), and MgO's barriers on GaN are 2.3 eV for holes and 0.1 for electrons, against a measured 1.2 and 2.8 (Supardan and colleagues, 2019)."], "quench_ps": 13.8, "partly_crystallised": false, "density_g_cm3": 4.334, "optical_permittivity_zz": 2.854, "gap_ev": {"r2scan": 4.433, "hse06": 5.552, "dielectric_dependent_pbe0": 7.289, "dielectric_dependent_pbe0_with_vibrations": 6.946}, "cations": {"Al": {"anions_around": 4.324, "median_bond_angstrom": 1.785}, "Lu": {"anions_around": 6.667, "median_bond_angstrom": 2.26}}, "largest_force_left_ev_angstrom": 0.054, "structure_from_learned_potential": {"lattice_angstrom": [[11.213, 0.0, 0.0], [0.0, 11.213, 0.0], [0.0, 0.0, 11.213]], "sites_fractional": [["O", 0.2828, 0.3177, 0.1631], ["Al", 0.8979, 0.9721, 0.5329], ["Al", 0.1242, 0.9683, 0.0404], ["O", 0.9066, 0.8013, 0.8032], ["O", 0.8394, 0.6952, 0.0236], ["O", 0.0375, 0.4154, 0.689], ["O", 0.7467, 0.1669, 0.3097], ["Al", 0.28, 0.4358, 0.9116], ["O", 0.1269, 0.7152, 0.8144], ["O", 0.611, 0.7043, 0.166], ["O", 0.7922, 0.9718, 0.6556], ["O", 0.6965, 0.5746, 0.3406], ["O", 0.2869, 0.288, 0.8734], ["O", 0.6411, 0.8325, 0.7266], ["O", 0.8773, 0.7245, 0.3379], ["Al", 0.4454, 0.7204, 0.1459], ["Lu", 0.3126, 0.2119, 0.343], ["O", 0.0627, 0.6508, 0.6147], ["O", 0.8429, 0.1456, 0.063], ["Lu", 0.5824, 0.1114, 0.8993], ["Al", 0.2873, 0.9289, 0.27], ["Al", 0.4404, 0.501, 0.7423], ["Al", 0.9054, 0.4263, 0.7778], ["Lu", 0.2589, 0.0236, 0.5933], ["Al", 0.4179, 0.7357, 0.5631], ["O", 0.178, 0.496, 0.0089], ["Al", 0.0232, 0.7881, 0.6912], ["Al", 0.5311, 0.7443, 0.7952], ["Al", 0.1053, 0.5646, 0.7426], ["O", 0.94, 0.5402, 0.454], ["O", 0.3098, 0.8314, 0.6305], ["O", 0.4678, 0.6463, 0.6865], ["O", 0.0372, 0.297, 0.0601], ["O", 0.8039, 0.3933, 0.6702], ["O", 0.4265, 0.4881, 0.9098], ["Al", 0.2505, 0.6812, 0.3417], ["O", 0.5647, 0.9417, 0.3025], ["O", 0.6208, 0.3018, 0.5407], ["O", 0.4726, 0.8739, 0.0844], ["Al", 0.0196, 0.4193, 0.5239], ["O", 0.3956, 0.4162, 0.6173], ["Al", 0.9643, 0.7123, 0.9252], ["O", 0.97, 0.5616, 0.8498], ["O", 0.0036, 0.0795, 0.5906], ["Al", 0.5077, 0.0003, 0.1689], ["O", 0.1156, 0.9169, 0.7153], ["O", 0.8775, 0.3567, 0.9142], ["O", 0.3654, 0.0533, 0.2116], ["Al", 0.8532, 0.5686, 0.3236], ["Al", 0.6086, 0.5173, 0.2151], ["Al", 0.9379, 0.2191, 0.9637], ["Al", 0.6632, 0.3352, 0.6891], ["O", 0.3255, 0.718, 0.041], ["O", 0.3776, 0.1653, 0.642], ["O", 0.2167, 0.9075, 0.93], ["Al", 0.2032, 0.6337, 0.0771], ["O", 0.1894, 0.1227, 0.7594], ["Al", 0.5236, 0.1766, 0.5823], ["Al", 0.0421, 0.1639, 0.4271], ["O", 0.6318, 0.3694, 0.2605], ["O", 0.59, 0.4445, 0.7752], ["Lu", 0.2416, 0.2999, 0.6691], ["Lu", 0.9851, 0.8119, 0.2026], ["O", 0.7547, 0.9279, 0.4448], ["O", 0.5556, 0.7922, 0.4996], ["Al", 0.0459, 0.0635, 0.7396], ["Al", 0.5754, 0.4366, 0.9353], ["O", 0.476, 0.1626, 0.4195], ["O", 0.3522, 0.7808, 0.2716], ["O", 0.9641, 0.1146, 0.8553], ["O", 0.4021, 0.0489, 0.9212], ["O", 0.1225, 0.1776, 0.2813], ["Al", 0.3705, 0.8892, 0.9687], ["O", 0.6599, 0.5035, 0.0563], ["Al", 0.6558, 0.9058, 0.5817], ["O", 0.1895, 0.1816, 0.4987], ["Al", 0.3228, 0.4744, 0.4925], ["O", 0.1783, 0.1155, 0.0287], ["O", 0.6054, 0.0883, 0.0947], ["Lu", 0.6758, 0.7786, 0.337], ["O", 0.9746, 0.9224, 0.0326], ["O", 0.3982, 0.8168, 0.8349], ["O", 0.9546, 0.8264, 0.5517], ["Lu", 0.9776, 0.4756, 0.0446], ["O", 0.6072, 0.1926, 0.7306], ["Al", 0.6898, 0.6601, 0.0314], ["O", 0.8087, 0.9263, 0.1967], ["O", 0.1759, 0.4298, 0.5133], ["Al", 0.801, 0.0245, 0.3211], ["O", 0.453, 0.5515, 0.1883], ["Al", 0.271, 0.1355, 0.8976], ["O", 0.1082, 0.7374, 0.3644], ["O", 0.5973, 0.2869, 0.9706], ["O", 0.0567, 0.688, 0.0622], ["O", 0.2474, 0.4988, 0.7687], ["O", 0.3639, 0.3997, 0.3644], ["Al", 0.4833, 0.0069, 0.4193], ["Al", 0.7762, 0.8924, 0.7902], ["Al", 0.1525, 0.2309, 0.138], ["Al", 0.3322, 0.454, 0.2225], ["O", 0.7359, 0.9675, 0.9203], ["Al", 0.8286, 0.9898, 0.0473], ["O", 0.225, 0.5736, 0.2275], ["O", 0.3248, 0.968, 0.4202], ["Lu", 0.746, 0.3232, 0.4093], ["O", 0.5482, 0.0157, 0.564], ["O", 0.945, 0.0353, 0.3865], ["O", 0.1552, 0.9119, 0.1859], ["Lu", 0.6927, 0.2462, 0.1337], ["Al", 0.2415, 0.8255, 0.7835], ["O", 0.8919, 0.4804, 0.2067], ["O", 0.336, 0.6321, 0.4679], ["Al", 0.9965, 0.6954, 0.4696], ["O", 0.6008, 0.6805, 0.9118], ["O", 0.9515, 0.2949, 0.4536]]}, "structure_after_r2scan": {"lattice_angstrom": [[11.025, 0.077, -0.024], [0.077, 11.357, -0.049], [-0.024, -0.049, 11.252]], "sites_fractional": [["O", 0.2799, 0.3169, 0.166], ["Al", 0.8967, 0.9716, 0.5327], ["Al", 0.1248, 0.9709, 0.0421], ["O", 0.9053, 0.7999, 0.8022], ["O", 0.8413, 0.6959, 0.0217], ["O", 0.0408, 0.4199, 0.6845], ["O", 0.7453, 0.1648, 0.3151], ["Al", 0.2784, 0.4387, 0.9118], ["O", 0.1251, 0.7176, 0.8162], ["O", 0.6091, 0.7088, 0.1628], ["O", 0.7906, 0.9683, 0.6563], ["O", 0.6963, 0.5792, 0.3385], ["O", 0.2768, 0.293, 0.8712], ["O", 0.6406, 0.83, 0.7269], ["O", 0.8777, 0.7258, 0.3374], ["Al", 0.4427, 0.7186, 0.1395], ["Lu", 0.3092, 0.2133, 0.3435], ["O", 0.0666, 0.654, 0.6143], ["O", 0.837, 0.1467, 0.0573], ["Lu", 0.5876, 0.1184, 0.8999], ["Al", 0.285, 0.9251, 0.2729], ["Al", 0.4406, 0.5014, 0.7451], ["Al", 0.9051, 0.4299, 0.7704], ["Lu", 0.2662, 0.0226, 0.5982], ["Al", 0.4178, 0.732, 0.5651], ["O", 0.1716, 0.4916, 0.0099], ["Al", 0.0239, 0.7902, 0.6908], ["Al", 0.5325, 0.7425, 0.7963], ["Al", 0.1063, 0.5681, 0.7413], ["O", 0.9446, 0.5434, 0.4529], ["O", 0.3086, 0.827, 0.6338], ["O", 0.4681, 0.645, 0.6896], ["O", 0.0278, 0.2975, 0.0608], ["O", 0.8049, 0.3957, 0.6591], ["O", 0.4285, 0.4826, 0.9109], ["Al", 0.2545, 0.6788, 0.3402], ["O", 0.5644, 0.9407, 0.3028], ["O", 0.6193, 0.2957, 0.541], ["O", 0.4628, 0.8763, 0.083], ["Al", 0.0223, 0.4207, 0.5206], ["O", 0.3991, 0.4163, 0.6194], ["Al", 0.968, 0.7124, 0.9227], ["O", 0.9692, 0.5624, 0.8452], ["O", 0.9979, 0.0811, 0.5912], ["Al", 0.5042, 0.9979, 0.1707], ["O", 0.1144, 0.9184, 0.7181], ["O", 0.8754, 0.3585, 0.9039], ["O", 0.3617, 0.0513, 0.2195], ["Al", 0.8556, 0.5713, 0.3234], ["Al", 0.613, 0.5157, 0.2152], ["Al", 0.9315, 0.2221, 0.9592], ["Al", 0.6653, 0.3341, 0.6873], ["O", 0.328, 0.6973, 0.0358], ["O", 0.381, 0.1666, 0.649], ["O", 0.2196, 0.9103, 0.9323], ["Al", 0.2028, 0.626, 0.0796], ["O", 0.1868, 0.1243, 0.7588], ["Al", 0.5259, 0.1722, 0.5843], ["Al", 0.0406, 0.1614, 0.4288], ["O", 0.6397, 0.372, 0.2645], ["O", 0.5947, 0.4427, 0.7772], ["Lu", 0.2424, 0.2998, 0.6672], ["Lu", 0.9844, 0.8111, 0.1991], ["O", 0.7532, 0.9274, 0.4449], ["O", 0.5569, 0.7882, 0.5013], ["Al", 0.0425, 0.0641, 0.7386], ["Al", 0.581, 0.437, 0.9368], ["O", 0.4717, 0.1571, 0.424], ["O", 0.3521, 0.7776, 0.2675], ["O", 0.9592, 0.1163, 0.8536], ["O", 0.4022, 0.0613, 0.9166], ["O", 0.1169, 0.1808, 0.282], ["Al", 0.3773, 0.9109, 0.9596], ["O", 0.6658, 0.5054, 0.0576], ["Al", 0.6545, 0.9014, 0.5828], ["O", 0.1901, 0.1752, 0.5], ["Al", 0.3289, 0.4724, 0.492], ["O", 0.176, 0.1179, 0.0297], ["O", 0.5973, 0.0886, 0.0965], ["Lu", 0.6733, 0.7768, 0.3377], ["O", 0.9747, 0.9236, 0.0295], ["O", 0.4028, 0.8241, 0.836], ["O", 0.9561, 0.8275, 0.5507], ["Lu", 0.9707, 0.477, 0.04], ["O", 0.6159, 0.1924, 0.7308], ["Al", 0.6905, 0.6607, 0.0316], ["O", 0.8095, 0.9306, 0.1941], ["O", 0.1806, 0.4248, 0.5091], ["Al", 0.7991, 0.0222, 0.3222], ["O", 0.4562, 0.5475, 0.1904], ["Al", 0.2647, 0.1438, 0.8972], ["O", 0.1118, 0.7395, 0.364], ["O", 0.6006, 0.2895, 0.9754], ["O", 0.0588, 0.6896, 0.0616], ["O", 0.2506, 0.5041, 0.7701], ["O", 0.3705, 0.3969, 0.3645], ["Al", 0.4807, 0.0039, 0.4199], ["Al", 0.7748, 0.892, 0.7906], ["Al", 0.1465, 0.2335, 0.1394], ["Al", 0.3354, 0.4511, 0.2241], ["O", 0.7326, 0.9678, 0.92], ["Al", 0.8283, 0.9915, 0.0456], ["O", 0.2248, 0.5692, 0.2302], ["O", 0.3241, 0.9578, 0.4237], ["Lu", 0.7498, 0.3213, 0.4146], ["O", 0.544, 0.011, 0.5664], ["O", 0.9452, 0.0337, 0.3874], ["O", 0.1521, 0.9147, 0.187], ["Lu", 0.6887, 0.2408, 0.1413], ["Al", 0.2422, 0.8253, 0.7873], ["O", 0.8962, 0.4859, 0.2061], ["O", 0.3395, 0.6289, 0.4672], ["Al", 0.0001, 0.6979, 0.4688], ["O", 0.601, 0.6756, 0.911], ["O", 0.9533, 0.2961, 0.4545]]}, "run_times": ["r²SCAN and HSE06 on the channel's crystal in our DFT code (4 atoms): 11 s on 16 vCPUs (Intel Xeon).", "melt and quench of the insulator on the channel with PET-MAD, 10 runs (302 atoms): 816 to 1,777 s each on 16 vCPUs (AMD EPYC, Intel Xeon).", "r²SCAN relaxation of the stack in our DFT code, 10 runs (392 atoms): 327 to 624 s each on 16 vCPUs (AMD EPYC, Intel Xeon).", "melt, quench and vibrations of the glass with PET-MAD, on its energy's gradient, 6 runs (115 atoms): 3,887 to 4,027 s each on 4 vCPUs (AMD EPYC).", "r²SCAN relaxation of the glass in our DFT code, 6 runs (115 atoms): 118 to 233 s each on 16 vCPUs (AMD EPYC, Intel Xeon).", "levels of the glass in our DFT code, once with HSE06 and twice with dielectric-dependent PBE0, 6 runs (115 atoms): 235 to 729 s each on 16 vCPUs (AMD EPYC, Intel Xeon)."]}